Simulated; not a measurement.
{"formula": "Ba3Fe2RuO9", "space_group": "P-3m1", "property": "relaxed structure and formation energy", "method": {"name": "r²SCAN+U (U = 2.5 eV on Fe)", "program": "dft", "known_error": "On oxides and halides with a U in our tests, it missed measured formation enthalpies by 0.03 eV per atom and volumes by 1% on average. Its competing phases and elements may have used any of our builds. Put on one zero, their energies agreed within 0.13 meV per atom in nine of ten, but about one magnetic run in fifty ended in another state."}, "notes": ["A learned potential took the relaxation's first steps, and DFT finished it. No distortion of lower symmetry was looked for, except any that an order of spins or orbitals brings, so the crystal may be unstable against one.", "The hull is built from a list of measured and predicted phases of these elements, in the same method. Most of those were relaxed by a learned potential and then loosely by DFT, which in a few left the potential's cell as it was.", "The energies of the metals with a U, and of O₂, F₂ and Cl₂, each have a shift that is fitted to measured formation enthalpies.", "The states at the Fermi level are averaged over about 0.1 eV.", "A label such as Ba1 counts that element's sites, in the structure's order.", "The formation energy is relative to bcc Ba, Fe's fitted energy, hcp Ru and O₂'s fitted energy.", "The calculation leaves out spin–orbit coupling, which is strong on Ru, and can change or remove the moments, and with them the order and any gap.", "r²SCAN+U can choose the wrong magnetic order, or give one to a crystal that really has none."], "caution": "Some of these results are doubtful; see the notes after them.", "values": {"formation_energy_eV_per_atom": -2.237, "energy_above_hull_meV_per_atom": 7, "band_gap_eV": 0.0, "states_at_fermi_level_per_eV_per_atom": 0.44, "unenhanced_sommerfeld_coefficient_mJ_per_K2_per_mol_of_atoms": 1.03, "density_g_per_cm3": 6.52, "volume_Å3_per_atom": 13.04, "magnetic_order": "ferrimagnetic", "kind_of_order_is_decided_in_this_method": true, "net_moment_μB_per_formula_unit": 2.0, "dimensions_of_bonding": 3, "is_polar": false, "nearest_neighbours_Å": {"Ru–O": 1.93, "Fe–O": 1.94, "Ba–O": 2.84}, "neighbours": {"Ba1": "12 O (6 at 2.84 and 6 at 2.86 Å) [BaO₁₂ cuboctahedron]", "Ba2": "12 O (9 at 2.84 and 3 at 2.85 Å) [BaO₁₂ cuboctahedron]", "Fe": "6 O (3 at 1.94 and 3 at 2.17 Å) [FeO₆ octahedron, uneven bonds, angles 85 to 94°]", "Ru": "6 O at 1.93 Å [RuO₆ octahedron]", "O1": "2 Fe at 1.94 Å (180° apart) and 4 Ba (2 at 2.84 and 2 at 2.85 Å)", "O2": "1 Ru at 1.93 Å, 1 Fe at 2.17 Å (Ru–O–Fe 176°) and 4 Ba (3 at 2.84 and 1 at 2.86 Å)"}, "shortest_distances_of_other_pairs_Å": {"Ba–Fe": 3.36, "Ba–Ru": 3.48, "Fe–Fe": 3.87}, "lowest_mixture_of_other_formulas": [{"formula": "Ba2FeRuO6", "space_group": "Fm-3m", "share_of_atoms": 0.667, "formation_energy_eV_per_atom": -2.259, "structure_is_from": "our own calculations"}, {"formula": "BaFeO3", "space_group": "R3m", "share_of_atoms": 0.333, "formation_energy_eV_per_atom": -2.208}], "energy_above_that_mixture_meV_per_atom": 5}, "structure": {"cell": {"a": 5.685, "c": 6.991}, "sites": [["Ba", "1a", 0, 0, 0], ["Ba", "2d", "1/3", "2/3", 0.3329], ["Fe", "2d", "1/3", "2/3", 0.8529], ["Ru", "1b", 0, 0, 0.5], ["O", "3e", 0.5, 0, 0], ["O", "6i", 0.1609, 0.8391, 0.6587]], "relaxed_in": "r²SCAN+U (U = 2.5 eV on Fe)", "before_relaxation": {"source": "a calculated one from the Alexandria database", "space_group": "P-3m1", "cell": {"a": 5.761, "c": 7.071}, "sites": [["Ba", "1a", 0, 0, 0], ["Ba", "2d", "1/3", "2/3", 0.33], ["Fe", "2d", "1/3", "2/3", 0.8492], ["Ru", "1b", 0, 0, 0.5], ["O", "3e", 0.5, 0, 0], ["O", "6i", 0.1618, 0.8382, 0.6595]]}}, "notes_on_the_results": {"notes": ["Through its 12 O, Ba1 shares faces with 6 Ba, 6 Fe and 2 Ru, and corners with 12 Ba. Through its 12 O, Ba2 shares faces with 6 Ba, 5 Fe and 3 Ru, and corners with 12 Ba. Through its 6 O, Fe shares faces with 8 Ba, and corners with 3 Fe (Fe–O–Fe 180°) and 3 Ru. Through its 6 O, Ru shares faces with 8 Ba, and corners with 6 Fe.", "The crystal lies 7 meV per atom above another structure of this formula, one built by analogy with a form of Ba₃Fe₂WO₉, in space group P6_3mc. That structure has a formation energy of −2.244 eV per atom and 13.4 Å³ per atom, and is listed with 30 atoms in its primitive cell. On its own mesh of k-points, that structure's gap is zero in r²SCAN+U (a full calculation may find another magnetic order, and a gap that differs by about 1 eV).", "In its magnetic order, a distortion shifts atoms by up to 0.01 Å, which is averaged out in the structure that is given.", "Occupations of the d shells' natural orbitals, out of 1 for each spin, with U = 2.5 eV on Fe: Fe, majority 1.00 × 3, 0.98 × 2 and minority 0.26 × 2, 0.12 × 3.", "The electrons with a U may settle in several states, and this is the lowest that a search found in this cell.", "Its Fermi level lies about 0.2 eV below a gap of about 0.6 eV, with 1 hole between them for every 15 atoms.", "The crystal comes out as a metal with its U, which suits insulators: a U favours moments, and an order of charges or orbitals that would open a gap can be missed."]}, "run_times": {"relaxation_and_ground_state": ["The learned potential PET-OMat, first guess at the structure, which DFT may not use (15 atoms): 8 s on 4 vCPUs (AMD EPYC).", "r²SCAN+U single point, 15 runs (15 atoms): from 9 s (5×5×5 k-mesh, light settings) to 35 s (72 k-points, spin-polarised, light settings) on 4 vCPUs (AMD EPYC), summing to 4.9 min.", "r²SCAN+U single point, 10 runs (spin-polarised): from 10 s (30 atoms, 75 k-points, light settings) to 56 s (30 atoms, 243 k-points) on 16 vCPUs, summing to 3.5 min.", "r²SCAN+U search for the lowest filling of the orbitals, 2 runs (15 atoms, 18 k-points, spin-polarised, light settings): 14 to 34 s each on 4 vCPUs (AMD EPYC).", "r²SCAN+U relaxation, 3 runs (spin-polarised): from 23 s (15 atoms, 243 k-points, 6 steps) to 33 s (15 atoms, 243 k-points, 7 steps) on 16 vCPUs (AMD EPYC), summing to 84 s.", "r²SCAN+U single point with band energies, 2 runs (15 atoms, 486 k-points, spin-polarised): 27 s (bands at 13 k-points) and 47 s (bands at 131 k-points) on 16 vCPUs (AMD EPYC).", "Together these used 2.0 vCPU-hours."]}}